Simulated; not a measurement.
{"formula": "CoSn3Te", "space_group": "P2_1", "property": "orbital make-up of the electronic states", "method": {"name": "r²SCAN+rVV10, with Löwdin's projections of the states", "program": "our DFT code", "known_error": "In our tests on 61 crystals, our DFT code and VASP agreed within 0.05 eV on a centre and 1 point on a share nine times in ten, but another choice of orbitals often changes a share by 10 to 60% of itself, and typically moves a centre by 0.1 eV, or by 0.3 for an early metal's d and 0.7 for a metal's p."}, "notes": ["Our DFT code projects the states on free atoms' orbitals, made orthogonal by Löwdin's method, and our own script averages over energy, so counts and shares are approximate.", "A shell's centre is the mean energy of the middle 80% of its filled states, over all its element's atoms, and its marks are the means around their 10% and 90% points. Its count includes its share of the bonds, so a formally empty shell has one too.", "Energies are from the Fermi level, and states are counted down to −12 eV, or −17 for Sn 5s, Sn 5p, Te 5s and Te 5p. A shell may have gaps between its marks, so its centre is a mean and needn't be a level. Weight in a distant band can pull a mark far out, and the centre too.", "Densities of states are of both spins, and are converged to about 5%, except beside narrow peaks and in dips. Those at the Fermi level are averaged over about 0.1 eV, so beside a steep edge they take in its tail.", "The rest of the states lies in shells that aren't named, such as most elements' outer s, or in no orbital, as between the atoms. Most metals' empty p shells aren't projected on, so their neighbours' counts and shares take in part of that weight.", "These states are calculated without spin–orbit coupling, which would split Sn 5p and Te 5p.", "The remaining notes are on the crystal's structure and ground state.", "r²SCAN puts the magnetic metals Cr, Fe and Co too low in energy beside many of their compounds, so this crystal's energy above the hull may be too high."], "caution": "The crystal's structure or ground state is in some doubt; see the notes after the results.", "structure": {"cell": {"a": 6.209, "b": 5.768, "c": 7.068, "beta": 106}, "sites": [["Co", "2a", 0.0122, 0, 0.2547], ["Sn", "2a", 0.1618, 0.6897, 0.5038], ["Sn", "2a", 0.1762, 0.7849, 0.0153], ["Sn", "2a", 0.3295, 0.2745, 0.8969], ["Te", "2a", 0.3382, 0.2796, 0.3246]], "relaxed_in": "r²SCAN+rVV10", "starting_structure": "a calculated one from the Alexandria database"}, "values": {"filled_shells": {"Co 3d": {"electrons_per_atom": 8.1, "centre_eV": -1.68, "lower_mark_eV": -3.2, "upper_mark_eV": -0.8}, "Sn 5s": {"electrons_per_atom": 1.6, "centre_eV": -7.07, "lower_mark_eV": -9.7, "upper_mark_eV": -2.8}, "Sn 5p": {"electrons_per_atom": 2.4, "centre_eV": -3.31, "lower_mark_eV": null, "upper_mark_eV": -0.8}, "Te 5s": {"electrons_per_atom": 1.8, "centre_eV": -11.65, "lower_mark_eV": -12.6, "upper_mark_eV": -7.0}, "Te 5p": {"electrons_per_atom": 4.2, "centre_eV": -3.21, "lower_mark_eV": -6.5, "upper_mark_eV": -1.1}}, "states_at_the_fermi_level_per_eV_per_atom": 0.41, "mean_states_per_eV_per_atom_in_ranges_from_the_fermi_level": {"−1.5 to 0 eV": 0.81, "−0.3 to 0 eV": 0.25, "0 to 0.3 eV": 0.4, "0 to 1.5 eV": 0.43}, "shares_at_the_fermi_level_percent": {"Sn 5p": 48, "Co 3d": 33, "Te 5p": 9, "Sn 5s": 7, "Te 5s": 1, "the rest": 3}, "states_at_the_fermi_level_per_eV_per_atom_of_its_element": {"Co 3d": 0.68, "Sn 5s": 0.049, "Sn 5p": 0.33, "Te 5s": 0.018, "Te 5p": 0.18}}, "ground_state": {"method": "r²SCAN+rVV10", "program": "our DFT code", "energy_above_hull_meV_per_atom": 94, "magnetic_order": "ferromagnetic", "kind_of_order_is_decided_in_this_method": false}, "notes_on_the_results": {"notes": ["Part of Sn 5p lies far down, among the s bands, which pull its lower mark down to −8.6 eV, so that isn't given as a value.", "Within 1.5 eV of the Fermi level the density of states, per eV and atom and averaged over about 0.1 eV, is highest (1.46) at the lower end of that range. Within 1.5 eV of the Fermi level it is lowest (0.21) at −0.20 eV.", "The remaining notes are on the crystal's structure and ground state.", "The magnetic order is undecided, since the lowest states are too close to rank with confidence. DFT often gives a metal weak moments that the real one lacks, so this one's may not be real."]}, "run_times": {"this_property": ["Our DFT code, r²SCAN+rVV10 single point with density of states, 3 runs (10 atoms, 1,320-point k-mesh for the density of states, spin-polarised): from 5.6 min (6×6×6 k-mesh) to 8.4 min (720 k-points) on 16 vCPUs (AMD EPYC), summing to 22 min."]}}